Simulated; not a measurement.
{"formula": "MnS", "space_group": "Fm-3m", "property": "cell", "units": {"volume": "Å³ per atom", "a": "Å"}, "notes": ["The measured volume is a single paper's, mostly at room temperature, and other papers' can differ from it by 1 or 2%.", "A calculated cell leaves out zero-point and thermal expansion, unless its method names them.", "The starting structure is a measured one from the Crystallography Open Database, with 2 atoms in the primitive cell.", "The ground states with a U are in PBE+U (U = 3.9 eV on Mn).", "Each ground state has the lowest of a few collinear magnetic orders, which needn't be the real crystal's.", "A method without structure_from relaxed the crystal itself. Its time sums all of its runs on this crystal, with any search of magnetic orders. A method with structure_from starts from that ground state, whose runs its time leaves out, and so does one with relaxed_again_from, which then relaxes the crystal by its own method. Runs on elements and free atoms, which many crystals share, are mostly left out too. Machines differ, so like runs' times can differ severalfold. K-points are counted before symmetry."], "notes_on_several_methods": [{"methods": ["LDA", "AM05", "PBEsol", "optB86b-vdW", "rev-vdW-DF2", "vdW-DF-cx"], "note": "The ground state's runs didn't search the filling of the open d or f shell, so a state of lower energy, perhaps with a gap, may have been missed."}], "caution": "Some of these results are doubtful; see the notes after them.", "calculated": {"the local density approximation": [{"method": "LDA", "program": "our DFT code", "values": {"volume": 13.82, "a": 4.8}, "magnetic_order": "ferromagnetic", "vCPU_hours": 0.42, "longest_run": "Our DFT code, LDA relaxation (2 atoms, 20×20×20 k-mesh, spin-polarised, 4 steps): 28 s on 4 vCPUs (Intel Xeon)"}], "GGAs": [{"method": "AM05", "program": "VASP 6.6.1", "values": {"volume": 24.94}, "magnetic_order": "antiferromagnetic"}, {"method": "BLYP", "program": "our DFT code", "values": {"volume": 17.99, "a": 5.241}, "magnetic_order": "antiferromagnetic", "vCPU_hours": 0.11, "longest_run": "Our DFT code, BLYP single point (8 atoms, 432 k-points, spin-polarised, light settings): 13 s on 4 vCPUs (Intel Xeon)"}, {"method": "PBE", "program": "VASP 6.6.1", "values": {"volume": 16.91, "a": 5.133}, "magnetic_order": "antiferromagnetic"}, {"method": "PBE", "program": "our DFT code", "values": {"volume": 16.89, "a": 5.132}, "magnetic_order": "antiferromagnetic", "vCPU_hours": 0.08, "longest_run": "Our DFT code, PBE relaxation (2 atoms, 19×19×19 k-mesh, spin-polarised, 7 steps): 16 s on 4 vCPUs (AMD EPYC)"}, {"method": "PBEsol", "program": "our DFT code", "values": {"volume": 15.61}, "magnetic_order": "antiferromagnetic", "vCPU_hours": 0.7, "longest_run": "Our DFT code, PBEsol relaxation (8 atoms, 324 k-points, spin-polarised, 16 steps): 1.9 min on 4 vCPUs (AMD EPYC)"}, {"method": "PBEsol", "program": "VASP 6.6.1", "values": {"volume": 15.71}, "magnetic_order": "antiferromagnetic"}, {"method": "revPBE", "program": "our DFT code", "values": {"volume": 17.46, "a": 5.189}, "magnetic_order": "antiferromagnetic", "vCPU_hours": 0.099, "longest_run": "Our DFT code, revPBE relaxation (2 atoms, 14×14×14 k-mesh, spin-polarised, 6 steps): 17 s on 4 vCPUs (Intel Xeon)"}, {"method": "RPBE", "program": "our DFT code", "values": {"volume": 17.66, "a": 5.209}, "magnetic_order": "antiferromagnetic", "vCPU_hours": 0.1, "longest_run": "Our DFT code, RPBE relaxation (2 atoms, 18×18×18 k-mesh, spin-polarised, 4 steps): 13 s on 4 vCPUs (AMD EPYC)"}], "GGAs with dispersion forces": [{"method": "BEEF-vdW", "program": "VASP 6.6.1", "values": {"volume": 17.71, "a": 5.213}, "magnetic_order": "antiferromagnetic"}, {"method": "optB86b-vdW", "program": "VASP 6.6.1", "values": {"volume": 16.3}, "magnetic_order": "antiferromagnetic"}, {"method": "optB88-vdW", "program": "VASP 6.6.1", "values": {"volume": 16.92, "a": 5.134}, "magnetic_order": "antiferromagnetic"}, {"method": "PBE+D3", "program": "our DFT code", "caution": "Some of these results are doubtful; see the notes after them.", "values": {"volume": 16.01, "a": 5.04}, "magnetic_order": "antiferromagnetic", "vCPU_hours": 0.48, "longest_run": "Our DFT code, PBE+D3 relaxation (8 atoms, 288 k-points, spin-polarised, 25 steps): 5.1 min on 4 vCPUs (AMD EPYC)"}, {"method": "rev-vdW-DF2", "program": "VASP 6.6.1", "values": {"volume": 16.29}, "magnetic_order": "antiferromagnetic"}, {"method": "revPBE+D3", "program": "our DFT code", "caution": "Some of these results are doubtful; see the notes after them.", "values": {"volume": 15.86, "a": 5.025}, "magnetic_order": "antiferromagnetic", "vCPU_hours": 0.4, "longest_run": "Our DFT code, revPBE+D3 relaxation (8 atoms, 288 k-points, spin-polarised, 24 steps): 3.2 min on 4 vCPUs (AMD EPYC)"}, {"method": "rVV10", "program": "VASP 6.6.1", "values": {"volume": 17.19, "a": 5.162}, "magnetic_order": "antiferromagnetic"}, {"method": "vdW-DF-cx", "program": "VASP 6.6.1", "values": {"volume": 15.8}, "magnetic_order": "antiferromagnetic"}, {"method": "vdW-DF2", "program": "VASP 6.6.1", "values": {"volume": 18.52, "a": 5.291}, "magnetic_order": "antiferromagnetic"}, {"method": "vdW-DF3-opt2", "program": "VASP 6.6.1", "values": {"volume": 16.44, "a": 5.085}, "magnetic_order": "antiferromagnetic"}], "meta-GGAs": [{"method": "LAK", "program": "VASP 6.6.1", "values": {"volume": 18.05, "a": 5.246}, "magnetic_order": "antiferromagnetic"}, {"method": "MS2", "program": "VASP 6.6.1", "values": {"volume": 17.05, "a": 5.147}, "magnetic_order": "antiferromagnetic"}, {"method": "OFR2", "program": "VASP 6.6.1", "values": {"volume": 16.45, "a": 5.086}, "magnetic_order": "antiferromagnetic"}, {"method": "revTPSS", "program": "VASP 6.6.1", "values": {"volume": 16.79, "a": 5.122}, "magnetic_order": "antiferromagnetic"}, {"method": "r²SCAN", "program": "our DFT code", "values": {"volume": 17.26, "a": 5.169}, "magnetic_order": "antiferromagnetic", "vCPU_hours": 0.2, "longest_run": "Our DFT code, r²SCAN relaxation (4 atoms, 108 k-points, spin-polarised, 5 steps): 37 s on 4 vCPUs (Intel Xeon)"}, {"method": "r²SCAN", "program": "VASP 6.6.1", "values": {"volume": 17.25, "a": 5.168}, "magnetic_order": "antiferromagnetic"}, {"method": "r²SCAN", "program": "ABINIT 10.8.3", "values": {"volume": 17.31, "a": 5.174}, "magnetic_order": "antiferromagnetic"}, {"method": "r²SCAN+D3", "program": "our DFT code", "caution": "Some of these results are doubtful; see the notes after them.", "values": {"volume": 16.87, "a": 5.13}, "magnetic_order": "antiferromagnetic", "vCPU_hours": 0.18, "longest_run": "Our DFT code, r²SCAN+D3 relaxation (2 atoms, 14×14×14 k-mesh, spin-polarised, 7 steps): 21 s on 4 vCPUs (AMD EPYC)"}, {"method": "r²SCAN+D4", "program": "our DFT code", "values": {"volume": 17.01, "a": 5.144}, "magnetic_order": "antiferromagnetic", "vCPU_hours": 0.2, "longest_run": "Our DFT code, r²SCAN+D4 relaxation (2 atoms, 14×14×14 k-mesh, spin-polarised, 8 steps): 40 s on 4 vCPUs (Intel Xeon)"}, {"method": "r²SCAN+rVV10", "program": "our DFT code", "values": {"volume": 17.04, "a": 5.146}, "magnetic_order": "antiferromagnetic", "vCPU_hours": 0.22, "longest_run": "Our DFT code, r²SCAN+rVV10 relaxation (2 atoms, 14×14×14 k-mesh, spin-polarised, 8 steps): 28 s on 4 vCPUs (AMD EPYC)"}, {"method": "SCAN", "program": "VASP 6.6.1", "values": {"volume": 17.1, "a": 5.152}, "magnetic_order": "antiferromagnetic"}, {"method": "r²SCAN, at 300 K with vibrations", "program": "Our DFT code; the learned potential PET-OMat", "structure_from": "r²SCAN", "calculation": "quasi-harmonic phonons", "magnetic_order_of_its_ground_state": "antiferromagnetic", "notes": ["Learned potentials only chose its wavevectors and screened its stability."], "values": {"volume": 17.52}, "details": {"volume": "and 17.26 without them"}, "vCPU_hours": 4.6, "longest_run": "Our DFT code, r²SCAN single point (16 atoms, 80 k-points, spin-polarised): 61 s on 16 vCPUs (Intel Xeon)"}], "functionals with a Hubbard U": [{"method": "PBE+U", "program": "our DFT code", "values": {"volume": 18.37, "a": 5.277}, "magnetic_order": "antiferromagnetic", "vCPU_hours": 0.089, "longest_run": "Our DFT code, PBE+U relaxation (2 atoms, 14×14×14 k-mesh, spin-polarised, 6 steps): 11 s on 4 vCPUs (AMD EPYC)"}], "hybrid functionals": [{"method": "B3LYP", "program": "our DFT code", "values": {"volume": 18.33, "a": 5.274}, "magnetic_order": "antiferromagnetic", "vCPU_hours": 0.7, "longest_run": "Our DFT code, r²SCAN relaxation (4 atoms, 108 k-points, spin-polarised, 5 steps): 37 s on 4 vCPUs (Intel Xeon)"}, {"method": "HSE06", "program": "our DFT code", "values": {"volume": 17.63, "a": 5.206}, "magnetic_order": "antiferromagnetic", "vCPU_hours": 0.72, "longest_run": "Our DFT code, r²SCAN relaxation (4 atoms, 108 k-points, spin-polarised, 5 steps): 37 s on 4 vCPUs (Intel Xeon)"}, {"method": "HSE06+D3", "program": "our DFT code", "caution": "Some of these results are doubtful; see the notes after them.", "values": {"volume": 16.72, "a": 5.114}, "magnetic_order": "antiferromagnetic", "vCPU_hours": 1.3, "longest_run": "Our DFT code, HSE06+D3 relaxation (4 atoms, 64 k-points, spin-polarised, 4 steps): 2.1 min on 16 vCPUs (AMD EPYC)"}, {"method": "HSEsol", "program": "our DFT code", "values": {"volume": 17.09, "a": 5.151}, "magnetic_order": "antiferromagnetic", "vCPU_hours": 0.65, "longest_run": "Our DFT code, r²SCAN relaxation (4 atoms, 108 k-points, spin-polarised, 5 steps): 37 s on 4 vCPUs (Intel Xeon)"}, {"method": "PBE0", "program": "our DFT code", "values": {"volume": 17.64, "a": 5.206}, "magnetic_order": "antiferromagnetic", "vCPU_hours": 0.7, "longest_run": "Our DFT code, r²SCAN relaxation (4 atoms, 108 k-points, spin-polarised, 5 steps): 37 s on 4 vCPUs (Intel Xeon)"}, {"method": "r²SCAN0", "program": "our DFT code", "values": {"volume": 17.76, "a": 5.218}, "magnetic_order": "antiferromagnetic", "vCPU_hours": 0.66, "longest_run": "Our DFT code, r²SCAN0 relaxation (4 atoms, 64 k-points, spin-polarised, 4 steps): 39 s on 16 vCPUs (AMD EPYC)"}, {"method": "r²SCANh", "program": "our DFT code", "values": {"volume": 17.51, "a": 5.194}, "magnetic_order": "antiferromagnetic", "vCPU_hours": 0.72, "longest_run": "Our DFT code, r²SCANh relaxation (4 atoms, 64 k-points, spin-polarised, 4 steps): 38 s on 16 vCPUs (Intel Xeon)"}]}, "without_a_value": [{"methods": ["r²SCAN-L in VASP"], "why": "Our set-up doesn't run it."}, {"methods": ["AFQMC on the volume, on r²SCAN in our DFT code"], "why": "Our set-up doesn't run it: As it's set up here, AFQMC walks closed shells at one k-point, so it takes only an insulator without moments, and this crystal isn't one."}], "notes_on_the_results": {"notes_on_several_methods": [{"methods": ["AM05", "PBEsol", "optB86b-vdW", "rev-vdW-DF2", "vdW-DF-cx"], "note": "Its relaxed structure has space group P4/nmm."}, {"methods": ["PBE+D3", "revPBE+D3", "r²SCAN+D3", "HSE06+D3"], "note": "D3's coefficients change steeply with this crystal's size, which may have given it a false cell, energy, modulus or magnetic order."}]}}